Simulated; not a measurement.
{"formula": "CuAgAuZn", "space_group": "I-4m2", "property": "Mössbauer parameters", "of": {"nucleus": "197Au"}, "method": {"name": "r²SCAN", "program": "dft", "known_error": "Those of linear gold(I) were 11 to 38% too small, and those of square-planar gold(III) up to 1.9 mm/s off, most of all where the measured one is near zero."}, "notes": ["Spin–orbit coupling is left out, which can move the gradients at and beside Au. In our tests it moved some heavy elements' by next to nothing, and Bi's in Bi₂Se₃ by over half.", "The line was fitted to shifts from −1.47 to +2.45 mm/s, so one outside that range may be further off."], "values": {"sites": {"Au": {"isomer_shift_mm_per_s": null, "quadrupole_splitting_mm_per_s": 0.32, "Vzz_1e21_V_per_m2": 3.01, "asymmetry": 0, "Vzz_axis": "along c"}}}, "structure": {"cell": {"a": 4.135, "c": 6.998}, "sites": [["Cu", "2a", 0, 0, 0], ["Ag", "2c", 0, 0.5, 0.25], ["Au", "2d", 0, 0.5, 0.75], ["Zn", "2b", 0, 0, 0.5]], "relaxed_in": "r²SCAN", "starting_structure": "a calculated one from the Alexandria database"}, "ground_state": {"method": "r²SCAN", "program": "dft", "energy_above_hull_meV_per_atom": 39, "magnetic_order": "none"}, "notes_on_the_results": {"notes": ["The parameters are for atoms at rest. Velocities are for the γ ray of 77.3 keV. The splitting has the sign of eQVzz, for the ground level's tabulated quadrupole moment Q of +547 mb (Stone, IAEA, INDC(NDS)-0833, 2021).", "At Au the isomer shift comes out as +2.46 mm/s.", "By Löwdin's projections in the DFT code, Au's d orbitals hold 9.77 electrons, and dxy + dx²−y² − (dxz + dyz)/2 − dz² is 0.00, with z along the axis of Vzz. These counts move charge from anions to cations, so they compare only between sites with like neighbours, and to about 0.03 electron. A positive imbalance makes Vzz more positive, but uneven p orbitals, which aren't counted, often outweigh it.", "The isomer shift is against a source in Pt, from the density at the nucleus by a straight line that is fitted to the measured shifts of 12 sites. It misses those by nearly a fifth of their range, so the shift isn't given as a value."]}, "run_times": {"this_property": ["r²SCAN single point with electric field gradients (4 atoms, 18,000 k-points): 2.4 min on 4 vCPUs (Intel Xeon).", "r²SCAN single point with electric field gradients on a coarser k-mesh as a check (4 atoms, 6,400 k-points): 25 s on 4 vCPUs (Intel Xeon).", "r²SCAN single point (4 atoms, 3,456 k-points): 27 s on 4 vCPUs (AMD EPYC).", "Together these used 13 vCPU-minutes."]}}